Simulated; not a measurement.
{"formula": "Na3WO3N", "space_group": "Pmn2_1", "property": "effective masses", "method": {"name": "r²SCAN without spin–orbit coupling or phonons, as the bare bands' conductivity masses, averaged over each edge's carriers at 300 K", "program": "The DFT code and BoltzTraP2 26.3.1", "known_error": "We have no test on bands as narrow as its holes', whose masses depend strongly on the functional, and whose real carriers often hop as small polarons, while in our tests the electrons' masses of 12 semiconductors were 8% off HSE06's."}, "notes": ["A carrier's mass is the harmonic mean over directions.", "The distance to the next band is the least at one k-point, among the states within 0.1 eV of the edge.", "Spin–orbit coupling on its heavy atoms can change the masses markedly.", "Coordinates of k are in the reciprocal axes of the conventional cell.", "The remaining notes are on the crystal's structure and ground state.", "In a wide-gap oxide of Ti, V, Nb, Ta, Mo or W, the gap in r²SCAN is typically 0 to 15% below the measured edge of absorption, by our tests."], "structure": {"cell": {"a": 7.305, "b": 6.2, "c": 5.567}, "sites": [["Na", "2a", 0, 0.1698, 0], ["Na", "4b", 0.2447, 0.3285, 0.4974], ["W", "2a", 0, 0.8287, 0.4869], ["O", "2a", 0, 0.1112, 0.5844], ["O", "4b", 0.2074, 0.6876, 0.5863], ["N", "2a", 0, 0.8256, 0.1716]], "relaxed_in": "r²SCAN", "starting_structure": "a calculated one from the Open Quantum Materials Database"}, "values": {"electron_mass_mₑ": 0.82, "electron_masses_by_direction_mₑ": {"along a": 0.77, "along b": 0.79, "along c": 0.9}, "electron_density_of_states_mass_mₑ": 0.81, "effective_density_of_conduction_states_at_300_K_per_cm3": 1.8e+19, "conduction_bottom_at": "Γ", "distance_to_the_next_conduction_band_eV": 1.11, "hole_mass_mₑ": 9.6, "hole_masses_by_direction_mₑ": {"along c": 5.5, "along a": 12, "along b": 23}, "hole_density_of_states_mass_mₑ": 15, "effective_density_of_valence_states_at_300_K_per_cm3": 1.4e+21, "valence_top_at": "near k = (0, 0.5, 0.3)", "distance_to_the_next_valence_band_eV": 0.0}, "ground_state": {"method": "r²SCAN", "program": "dft", "energy_above_hull_meV_per_atom": 0, "magnetic_order": "none"}, "run_times": {"this_property": ["r²SCAN single point with band energies, 2 runs (16 atoms, 36 k-points): 13 s (bands at 1 k-point) and 29 s (bands at 45 k-points) on 4 vCPUs (Intel Xeon).", "r²SCAN single point with band energies, 4 runs (16 atoms, 36 k-points): from 11 s (bands at 258 k-points) to 41 s (bands at 320 k-points) on 16 vCPUs, summing to 75 s.", "BoltzTraP2, band interpolation and Boltzmann transport (16 atoms, 5 bands, 446 irreducible k-points): 4 s on 4 vCPUs (AMD EPYC).", "Together these used 23 vCPU-minutes."]}}